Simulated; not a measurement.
{"formula": "C2H5ClN6PbS", "space_group": "P2_1/c", "property": "electric field gradients and quadrupole couplings", "method": {"name": "r²SCAN+rVV10", "program": "dft", "known_error": "In our tests on 74 crystals, 83 quadrupole couplings of various elements lay typically 10% from the measured ones, and within 25% four times in five, though small ones can be far off."}, "notes": ["The gradients are for atoms at rest. Vzz is the tensor's principal value of largest size. A coupling is the size of eQVzz/h, for the isotope's tabulated quadrupole moment Q (Stone, IAEA, INDC(NDS)-0833, 2021). A site's number counts its element's sites in the structure's order.", "Spin–orbit coupling is left out, which can move the gradients at and beside Pb. In our tests it moved some heavy elements' by next to nothing, and Bi's in Bi₂Se₃ by over half.", "We haven't compared a gradient at Pb with measurement, so the known error doesn't cover it.", "Our tests had no ²H, and no ¹⁴N in a molecule. Where water or a CH₃, NH₃ or NH₄ group turns, a measured coupling is an average, and can be far smaller.", "The remaining notes are on the crystal's structure and ground state.", "Without spin–orbit coupling, the gap in r²SCAN+rVV10 of a halide of Tl or Pb is typically about 10% too narrow.", "With spin–orbit coupling a gap in r²SCAN+rVV10 is usually too narrow, so it needn't be nearer the real one than the gap without."], "caution": "Some of these results are doubtful; see the notes after them.", "structure": {"cell": {"a": 9.494, "b": 11.341, "c": 7.449, "beta": 107.09}, "sites": [["Pb", "4e", 0.1589, 0.1626, 0.4313], ["C", "4e", 0.1203, 0.7404, 0.9232], ["C", "4e", 0.269, 0.6059, 0.8708], ["N", "4e", 0.0695, 0.636, 0.9521], ["N", "4e", 0.1648, 0.5509, 0.9226], ["N", "4e", 0.2483, 0.7238, 0.8734], ["N", "4e", 0.3373, 0.6919, 0.3236], ["N", "4e", 0.3658, 0.0657, 0.2845], ["N", "4e", 0.3848, 0.5551, 0.8309], ["H", "4e", 0.2729, 0.6189, 0.2811], ["H", "4e", 0.3388, 0.0757, 0.1416], ["H", "4e", 0.4192, 0.6683, 0.4421], ["H", "4e", 0.4633, 0.1073, 0.3429], ["H", "4e", 0.445, 0.6041, 0.7643], ["S", "4e", 0.0421, 0.6249, 0.4325], ["Cl", "4e", 0.3521, 0.123, 0.8298]], "relaxed_in": "r²SCAN+rVV10", "starting_structure": "a measured one from the Crystallography Open Database"}, "values": {"sites": {"Pb": {"Vzz_1e21_V_per_m2": -17.7, "asymmetry": 0.46}, "C1": {"Vzz_1e21_V_per_m2": -1.71, "asymmetry": 0.38}, "C2": {"Vzz_1e21_V_per_m2": -1.28, "asymmetry": 0.26}, "N1": {"Vzz_1e21_V_per_m2": 7.88, "asymmetry": 0.51, "isotope": "14N", "quadrupole_coupling_size_MHz": 3.9, "highest_NQR_line_MHz": 3.42}, "N2": {"Vzz_1e21_V_per_m2": 7.82, "asymmetry": 0.07, "isotope": "14N", "quadrupole_coupling_size_MHz": 3.86, "highest_NQR_line_MHz": 2.97}, "N3": {"Vzz_1e21_V_per_m2": -9.1, "asymmetry": 0.47, "isotope": "14N", "quadrupole_coupling_size_MHz": 4.5, "highest_NQR_line_MHz": 3.9}, "N4": {"Vzz_1e21_V_per_m2": -11.7, "asymmetry": 0.93, "isotope": "14N", "quadrupole_coupling_size_MHz": 5.77, "highest_NQR_line_MHz": 5.66}, "N5": {"Vzz_1e21_V_per_m2": -10.7, "asymmetry": 0.88, "isotope": "14N", "quadrupole_coupling_size_MHz": 5.27, "highest_NQR_line_MHz": 5.11}, "N6": {"Vzz_1e21_V_per_m2": -12.1, "asymmetry": 0.52, "isotope": "14N", "quadrupole_coupling_size_MHz": 5.99, "highest_NQR_line_MHz": 5.27}, "H1": {"Vzz_1e21_V_per_m2": 3.29, "asymmetry": 0.18, "isotope": "2H", "quadrupole_coupling_size_MHz": 0.227, "highest_NQR_line_MHz": 0.18}, "H2": {"Vzz_1e21_V_per_m2": 3.15, "asymmetry": 0.17, "isotope": "2H", "quadrupole_coupling_size_MHz": 0.218, "highest_NQR_line_MHz": 0.173}, "H3": {"Vzz_1e21_V_per_m2": 3.15, "asymmetry": 0.18, "isotope": "2H", "quadrupole_coupling_size_MHz": 0.218, "highest_NQR_line_MHz": 0.173}, "H4": {"Vzz_1e21_V_per_m2": 3.52, "asymmetry": 0.14, "isotope": "2H", "quadrupole_coupling_size_MHz": 0.243, "highest_NQR_line_MHz": 0.191}, "H5": {"Vzz_1e21_V_per_m2": 3.1, "asymmetry": 0.21, "isotope": "2H", "quadrupole_coupling_size_MHz": 0.214, "highest_NQR_line_MHz": 0.172}, "S": {"Vzz_1e21_V_per_m2": 20.8, "asymmetry": 0.52, "isotope": "33S", "quadrupole_coupling_size_MHz": 34.9, "highest_NQR_line_MHz": 18.2}, "Cl": {"Vzz_1e21_V_per_m2": 3.11, "asymmetry": 0.68, "Vzz_axis": "at 82° to the line to its nearest atom, an H", "isotope": "35Cl", "quadrupole_coupling_size_MHz": 6.15, "highest_NQR_line_MHz": 3.3}}}, "ground_state": {"method": "r²SCAN+rVV10", "program": "dft", "energy_above_hull_meV_per_atom": 268, "magnetic_order": "none"}, "notes_on_the_results": {"notes": ["By Löwdin's projections, Cl's p orbital along the axis of Vzz holds 1.82 electrons, and the two across it 1.90 each on average. These counts move charge from anions to cations, so they compare only between sites with like neighbours, and to about 0.03 electron. In our tests an imbalance of under 0.2 electron followed the gradient poorly.", "Where the asymmetry is near 1, Vzz's sign and axis say little.", "The remaining notes are on the crystal's structure and ground state.", "The ground state's band edges weren't searched for again with spin–orbit coupling, so its gap with that may be too wide."]}, "run_times": {"this_property": ["r²SCAN+rVV10 single point with electric field gradients (64 atoms, 48 k-points): 31 s on 16 vCPUs (AMD EPYC).", "r²SCAN+rVV10 single point (64 atoms, 48 k-points): 43 s on 16 vCPUs (AMD EPYC).", "Together these used 20 vCPU-minutes."]}}